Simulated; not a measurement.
{"formula": "La6YIn2", "space_group": "C2/m", "property": "plasma frequency and Fermi velocity", "method": {"name": "r²SCAN", "program": "The DFT code and BoltzTraP2 26.3.1", "known_error": "In our tests on 28 metals, its plasma frequencies missed the measured ones by 13% in the median and were mostly too high, most of all in the magnets Fe and FeSn, at 1.7 and 2.6 times the measured."}, "notes": ["BoltzTraP2 interpolated the bands from 1513 irreducible k-points. The sums over the Fermi surface are at 300 K, without spin–orbit coupling. The plasma frequency is Drude's, unscreened. All electrons are taken to have one mean free path λ, which isn't calculated. Correlations that make electrons heavier are left out."], "structure": {"cell": {"a": 15.908, "b": 4.752, "c": 8.381, "beta": 110.06}, "sites": [["La", "4i", 0.0938, 0, 0.6402], ["La", "4i", 0.2204, 0, 0.3464], ["La", "4i", 0.3194, 0, -0.0011], ["Y", "2a", 0, 0, 0], ["In", "4i", 0.4433, 0, 0.6969]], "relaxed_in": "r²SCAN", "starting_structure": "a calculated one from the Alexandria database"}, "values": {"plasma_frequency_eV": 2.33, "rms_fermi_velocity_1e5_m_per_s": 2.81, "resistivity_times_mean_free_path_1e-16_ohm_m2": 27.0, "lowest_plasma_frequency_eV": 2.17, "highest_plasma_frequency_eV": 2.57, "resistivity_times_mean_free_path_along_best_axis_1e-16_ohm_m2": 22.6, "resistivity_times_mean_free_path_along_worst_axis_1e-16_ohm_m2": 30.5}, "ground_state": {"method": "r²SCAN", "program": "dft", "energy_above_hull_meV_per_atom": 64, "magnetic_order": "none"}, "notes_on_the_results": {"notes": ["The plasma frequency is 2.57 eV at 15° from c, 2.24 at 15° from the normal to the bc plane and 2.17 along b, with a root mean square of 2.33. On their own k-mesh, these sums have 0.87 states per eV and atom at the Fermi level.", "The resistivity times λ is 22.6 × 10⁻¹⁶ Ω m² at 22° from [10−1], 29.4 at 14° from [101] and 30.5 along b, with a harmonic mean of 27.0."]}, "run_times": {"this_property": ["r²SCAN single point with band energies, 7 runs (9 atoms, 160 k-points): from 17 s (bands at 80 k-points) to 55 s (bands at 1,513 k-points) on 16 vCPUs (AMD EPYC), summing to 3.3 min.", "BoltzTraP2, band interpolation and Boltzmann transport, 4 runs (9 atoms): from 3 s (8 bands, 80 irreducible k-points) to 10 s (9 bands, 1,513 irreducible k-points) on 4 vCPUs (AMD EPYC), summing to 22 s.", "Together these used 54 vCPU-minutes."]}}